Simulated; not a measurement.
{"formula": "Mg3Zr", "space_group": "P4/mmm", "property": "plasma frequency and Fermi velocity", "method": {"name": "r²SCAN", "program": "The DFT code and BoltzTraP2 26.3.1", "known_error": "In our tests on 28 metals, its plasma frequencies missed the measured ones by 13% in the median and were mostly too high, most of all in the magnets Fe and FeSn, at 1.7 and 2.6 times the measured."}, "notes": ["BoltzTraP2 interpolated the bands from 720 irreducible k-points. The sums over the Fermi surface are at 300 K, without spin–orbit coupling, averaged over magnetic domains. The plasma frequency is Drude's, unscreened. All electrons are taken to have one mean free path λ, which isn't calculated. Correlations that make electrons heavier are left out.", "These are the figures of the magnetic order that is given, and can change much with that order."], "caution": "The crystal's structure or ground state is in some doubt; see the notes after the results.", "structure": {"cell": {"a": 3.186, "c": 8.76}, "sites": [["Mg", "1a", 0, 0, 0], ["Mg", "2h", 0.5, 0.5, 0.2469], ["Zr", "1b", 0, 0, 0.5]], "relaxed_in": "r²SCAN", "starting_structure": "a calculated one from the Alexandria database"}, "values": {"plasma_frequency_eV": 3.7, "rms_fermi_velocity_1e5_m_per_s": 4.66, "resistivity_times_mean_free_path_1e-16_ohm_m2": 19.3, "lowest_plasma_frequency_eV": 2.31, "highest_plasma_frequency_eV": 4.23, "resistivity_times_mean_free_path_along_best_axis_1e-16_ohm_m2": 15.0, "resistivity_times_mean_free_path_along_worst_axis_1e-16_ohm_m2": 44.3}, "ground_state": {"method": "r²SCAN", "program": "dft", "energy_above_hull_meV_per_atom": 13, "magnetic_order": "antiferromagnetic", "kind_of_order_is_decided_in_this_method": false}, "notes_on_the_results": {"notes": ["The plasma frequency is 4.23 eV in the ab plane and 2.31 along c, with a root mean square of 3.70. On their own k-mesh, these sums have 0.54 states per eV and atom at the Fermi level.", "The resistivity times λ is 15.0 × 10⁻¹⁶ Ω m² in the ab plane and 44.3 along c, with a harmonic mean of 19.3.", "The remaining notes are on the crystal's structure and ground state.", "The magnetic order is undecided, since the lowest states are too close to rank with confidence. DFT often gives a metal weak moments that the real one lacks, so this one's may not be real.", "In its magnetic order, a distortion shifts atoms by up to 0.02 Å, which is averaged out in the structure that is given."]}, "run_times": {"this_property": ["r²SCAN single point with band energies, 7 runs (16 atoms, 640 k-points, spin-polarised): from 45 s (bands at 52 k-points) to 2.5 min (bands at 720 k-points) on 16 vCPUs, summing to 9.9 min.", "BoltzTraP2, band interpolation and Boltzmann transport, 4 runs (16 atoms, 20 bands): from 3 s (52 irreducible k-points) to 8 s (720 irreducible k-points) on 4 vCPUs, summing to 24 s.", "Together these used 2.7 vCPU-hours."]}}